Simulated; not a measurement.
{"formula": "ZnF2", "space_group": "P4_2/mnm", "property": "the elastic constants, and the bulk, shear and Young's moduli", "method": {"name": "small strains, starting from the crystal as relaxed in r²SCAN", "program": "our DFT code", "run_in": "r²SCAN", "as_run": ["Our DFT code strained the relaxed crystal, in r²SCAN."], "in_general": "The cell is strained slightly along each independent direction, its atoms are relaxed, and the elastic constants are read from the stresses, in the ground state's own method and magnetic order. The moduli are Hill's means for a dense polycrystal at 0 K. They say how a perfect crystal gives at first, and nothing of when it yields or breaks. Our DFT code, VASP or ABINIT gives the forces and stresses, and our own scripts fit the constants to them. Outside our DFT code they also relax the atoms, and they correct VASP's stress for its cutoff."}, "notes": ["Our DFT code strained the relaxed crystal, in r²SCAN."], "caution": "Some of these results are doubtful; see the notes after them.", "structure": {"cell": {"a": 4.704, "c": 3.126}, "sites": [["Zn", "2a", 0, 0, 0], ["F", "4f", 0.3032, 0.3032, 0]], "relaxed_in": "r²SCAN", "starting_structure": "a measured one from the Crystallography Open Database"}, "values": {"bulk_modulus_in_GPa": 117, "shear_modulus_in_GPa": 38, "Young's_modulus_in_GPa": 102}, "notes_on_the_results": {"notes": ["Elastic constants in GPa (atoms relaxed under strains of about 1%, x along a and y in the plane of a and b): C₁₁ = 133, C₁₂ = 105, C₁₃ = 97.6, C₃₃ = 206, C₄₄ = 37.7, C₆₆ = 85.8.", "A polycrystal, by Hill's mean: bulk modulus 117 GPa, shear modulus 37.5 GPa, Young's modulus 102 GPa, Poisson's ratio 0.36. The crystal is so anisotropic that the mean is only a rough guide, since Reuss's and Voigt's bounds put the shear modulus between 31.3 and 43.7 GPa."]}, "run_times": {"this_calculation": ["Our DFT code, r²SCAN relaxation in a fixed cell for the elastic constants, 5 runs (6 atoms, 250 k-points): from 3 s (1 step) to 23 s (5 steps) on 4 vCPUs, summing to 66 s."]}}